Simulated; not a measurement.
{"formula": "Na2LiRhH6", "space_group": "P-3m1", "property": "effective masses", "method": {"name": "r²SCAN without spin–orbit coupling or phonons, as the bare bands' conductivity masses, averaged over each edge's carriers at 300 K", "program": "The DFT code and BoltzTraP2 26.3.1"}, "notes": ["A carrier's mass is the harmonic mean over directions.", "The distance to the next band is the least at one k-point, among the states within 0.1 eV of the edge.", "Spin–orbit coupling splits a degenerate valence top, and can make the holes' density-of-states mass lighter.", "The remaining notes are on the crystal's structure and ground state.", "The gap in r²SCAN is typically 20 to 30% too narrow, by our tests."], "caution": "Some of these results are doubtful; see the notes after them.", "structure": {"cell": {"a": 5.183, "c": 4.957}, "sites": [["Na", "2d", "1/3", "2/3", 0.354], ["Li", "1a", 0, 0, 0], ["Rh", "1b", 0, 0, 0.5], ["H", "6i", 0.1488, 0.8512, 0.6987]], "relaxed_in": "r²SCAN", "starting_structure": "a calculated one, made by putting other elements into a structure from the Materials Project or the Crystallography Open Database and relaxing it with the learned potential PET-OMat"}, "values": {"electron_mass_mₑ": 0.58, "electron_masses_by_direction_mₑ": {"in the ab plane": 0.61, "along c": 0.52}, "electron_density_of_states_mass_mₑ": 1.3, "effective_density_of_conduction_states_at_300_K_per_cm3": 3.6e+19, "conduction_bottom_at": "L", "distance_to_the_next_conduction_band_eV": 1.37, "hole_mass_mₑ": 6.2, "hole_masses_by_direction_mₑ": {"in the ab plane": 6.5, "along c": 5.7}, "hole_density_of_states_mass_mₑ": 14, "effective_density_of_valence_states_at_300_K_per_cm3": 1.3e+21, "valence_top_at": "A", "distance_to_the_next_valence_band_eV": 0.0}, "ground_state": {"method": "r²SCAN", "program": "dft", "energy_above_hull_meV_per_atom": 0, "magnetic_order": "none"}, "notes_on_the_results": {"notes": ["Two bands meet at the valence top, to within 5 meV."], "on_the_method": {"known_error": "We have no test on bands as narrow as its holes', whose masses depend strongly on the functional, and whose real carriers often hop as small polarons."}}, "run_times": {"this_property": ["r²SCAN single point with band energies, 3 runs (10 atoms, 5×5×5 k-mesh): from 4 s (bands at 5 k-points) to 8 s (bands at 62 k-points) on 4 vCPUs, summing to 16 s.", "r²SCAN single point with band energies, 4 runs (10 atoms, 5×5×5 k-mesh): from 4 s (bands at 248 k-points) to 5 s (bands at 320 k-points) on 16 vCPUs (AMD EPYC), summing to 17 s.", "BoltzTraP2, band interpolation and Boltzmann transport (10 atoms, 6 bands, 533 irreducible k-points): 48 s on 4 vCPUs (AMD EPYC).", "Together these used 8.8 vCPU-minutes."]}}